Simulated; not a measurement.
{"formula": "Ba6Pt2As", "space_group": "C2/m", "property": "magnetic moments under pressure", "method": {"name": "r²SCAN+rVV10, from cells of slightly less and more volume with the shape and atoms relaxed, at 0 K", "program": "dft", "known_error": "In our tests of r²SCAN on three strongly magnetic metals, the net moment's fall with pressure was within 12% of the measured one in two of them, but three times too small in YFe₂, and in 29 crystals whose d ln m/d ln V was 1 or more, another meta-GGA found no magnetic order in half, and typically differed by a factor of two in the rest."}, "notes": ["Its molecules, chains or layers are only weakly bound to one another, so the modulus, and any slope per GPa, is rough.", "The values leave out spin–orbit coupling."], "caution": "The crystal's structure or ground state is in some doubt; see the notes after the results.", "structure": {"cell": {"a": 20.16, "b": 4.617, "c": 9.291, "beta": 103.25}, "sites": [["Ba", "4i", 0.1634, 0, 0.1066], ["Ba", "4i", 0.1745, 0, 0.5699], ["Ba", "4i", 0.4913, 0, 0.7558], ["Pt", "4i", 0.3324, 0, 0.6611], ["As", "2a", 0, 0, 0]], "relaxed_in": "r²SCAN+rVV10", "starting_structure": "a calculated one from the Alexandria database"}, "values": {"log_moment_slope_with_log_volume": -3.49, "hydrostatic_bulk_modulus_GPa": 12.6}, "ground_state": {"method": "r²SCAN+rVV10", "program": "dft", "energy_above_hull_meV_per_atom": 46, "magnetic_order": "ferromagnetic", "kind_of_order_is_decided_in_this_method": false}, "notes_on_the_results": {"notes": ["With 2% less and more volume (steps of 0.02 in ln V), and the shape and atoms relaxed, in the same magnetic order, the pressure changes by +0.26 and −0.24 GPa, which is a bulk modulus of 12.6 GPa. Each 1% of volume changes a by 0.33%, b by 0.18% and c by 0.60%, and the angles too.", "The integral of the spin density's size, which is 0.13 μB per atom, changes by +7.61% when squeezed and by −6.37% when stretched, so d ln m/d ln V is −3.49. The net moment changes by +0.010 and −0.020 μB per formula unit.", "The remaining notes are on the crystal's structure and ground state.", "The magnetic order is undecided, since no order with opposed spins was tried. DFT often gives a metal weak moments that the real one lacks, so this one's may not be real."]}, "run_times": {"this_property": ["r²SCAN+rVV10 relaxation in a fixed cell, 9 runs (9 atoms, 240 k-points, spin-polarised): from 42 s (1 step) to 3.8 min (4 steps) on 16 vCPUs, summing to 15 min."]}}